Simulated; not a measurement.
{"property": "adsorption energy", "adsorbate": "Hacnac", "adsorbate_name": "4-methylamino-3-penten-2-one", "adsorbate_formula": "C6H11NO", "surface": "bare Cu(111)", "series": ["Adsorption of Hacnac on the metals, nitrides and oxides that meet in selective deposition, changing the surface"], "definition": "The energy of the slab with one adsorbate, less those of the relaxed clean slab and the free adsorbate, so that a negative one means binding. It has no zero-point, thermal or spin–orbit term.", "method": "Plane-wave PAW DFT, with a dipole correction and Gaussian smearing of 0.2 eV, extrapolated to none. r²SCAN+rVV10 relaxed the slabs at a cutoff of 570 eV with a shifted 2×2 mesh, and their energies are single points with a shifted 4×4 mesh. rev-vdW-DF2 and vdW-DF2 each relaxed the lowest structure and its references again, with no search of its own (so a looser form may be lower in it) and with the slab scaled to its own lattice, at 510 eV (570 for vdW-DF2). The free adsorbate is in a box, at Γ with 0.01 eV of smearing, relaxed from a conformer that the learned potential OrbMol chose. The DFT code's cutoffs are the middle of a smooth edge, and its single points have its search for lower electronic states. The slab's runs have no spin.", "slab": "The slab was cut from the bulk crystal, with 4 atomic layers. The lowest 2 are held at the bulk's places. Its cell has 64 Cu, and one adsorbate on one side, which is 1.14 per nm².", "search": "The learned potential PET-MAD with D3 and another learned potential proposed poses from 240 starts and 48 further moves. DFT took a few steps in 10 trials, and went on to relax 4. The search was for the whole molecule, and didn't look for its reactions, whose products may lie much lower. Starts were put in contact, so a barrier may lie between the gas and a structure here.", "known_errors": "Against 16 measured energies of NH₃ and small organic molecules on Cu, Ag, Au and Pt, r²SCAN+rVV10 failed our check. It missed them by 0.22 eV on average (31% of their mean), always binding too strongly, and changes between like cases by 0.22 eV (42%). The other methods' errors in the energies were 11% in rev-vdW-DF2, 34% in vdW-DF2 and 55% in RPBE (4 cases). Against the RPA on its own structures, on Cu, Ru, Mo and TiN, r²SCAN+rVV10 bound molecules more strongly by 0.42 eV on average (44%, in 38 cases), and atoms and radicals by 0.45 eV (12%, in 17). rev-vdW-DF2 did so by 21% and 13%. In 70 random cases, two searches that were at least as thorough as this one differed by over 0.05 eV in five (by up to 1.2 eV, or about 50%), and in a sixth only one of them found a minimum with the molecule whole. So a lower structure is missed in a few per cent or more. In 25 cases, 1.3 to 2 times the area moved the energy by 0.02 eV on average (1%), and 0.19 at most. On ten metallic faces two more held layers moved CO's and O's energies by 0.06 eV on average (2%), and by 0.13 at most.", "adsorption_energy_eV": {"r²SCAN+rVV10": -1.19, "rev-vdW-DF2": -0.88, "vdW-DF2": -0.7}, "agreement": "The 3 functionals agree on the sign. They span 0.49 eV, or 41% of r²SCAN+rVV10's value.", "log10_of_the_desorption_rate_per_s": {"about": "Only an estimate, which takes the binding energy for the barrier. Its prefactor of 1e16 per second is assumed, and could be off by two or three powers of ten. Each 0.1 eV of error in the energy is about another, and r²SCAN+rVV10 mostly binds too strongly, so the true rate is probably higher, and may lie outside the range. A reaction may come first.", "150 °C": {"r²SCAN+rVV10": 2, "range_over_the_functionals": [2, 8]}, "300 °C": {"r²SCAN+rVV10": 6, "range_over_the_functionals": [6, 10]}}, "in_r²SCAN+rVV10": {"geometry": {"about": "A bond here is a distance within 0.4 Å of the sum of two covalent radii, or 0.3 Å with H.", "binding": "Its O is bonded to 1 Cu of the surface.", "bonds_to_the_surface": {"adsorbate O (which had bonds to 1 C) to surface Cu": {"ang": [2.13], "bond_index_ICOBI": [0.12]}}, "height_of_its_lowest_O_over_the_outermost_Cu_ang": 2.27, "its_most_changed_bonds_free_and_adsorbed_ang": {"C–O": [[1.249, 1.274]], "C–C": [[1.426, 1.414], [1.385, 1.395], [1.511, 1.501], [1.494, 1.49]]}, "largest_move_in_the_slab_but_for_H_ang": {"Cu": 0.14}, "shortest_distance_to_its_periodic_images_ang": 3.57}, "parts_of_the_energy_eV": {"straining_the_slab": 0.07, "straining_the_adsorbate": 0.11, "between_its_periodic_images_without_the_slab": -0.03, "joining_the_two_in_those_shapes": -1.34}, "rVV10's_term_within_the_whole_eV": -0.65, "bader_charges_e": {"net_on_the_adsorbate's_atoms": -0.05, "at_its_closest_bonds_before_and_after": {"adsorbate O (which had bonds to 1 C)": [-1.22, -1.22], "surface Cu": [-0.03, 0.18]}}, "dipole_of_the_free_adsorbate_debye": 3.71, "work_function_clean_and_covered_eV": [4.93, 3.37], "d_band_centre_of_the_clean_site_from_the_fermi_level_eV": {"Cu": -2.6}, "structure": {"about": "In Å, from the slab's nearest atom, with z along the outward normal.", "cell_ang": [[10.07, 0.0, 0.0], [-5.035, 8.721, 0.0], [0.0, 0.0, 27.0]], "adsorbate": ["C -2.68 -2.74 3.02", "N -1.39 -2.19 2.68", "C -0.22 -2.79 2.92", "C -0.25 -4.23 3.31", "C 0.99 -2.10 2.83", "C 1.09 -0.71 2.57", "C 2.36 0.00 2.93", "O 0.12 -0.03 2.12", "H -2.82 -2.82 4.10", "H -2.81 -3.73 2.57", "H -3.45 -2.09 2.60", "H -1.31 -1.20 2.45", "H 0.76 -4.61 3.44", "H -0.74 -4.82 2.53", "H -0.81 -4.38 4.24", "H 1.89 -2.64 3.10", "H 2.23 0.46 3.91", "H 2.56 0.81 2.22", "H 3.22 -0.67 2.97"], "nearest_atoms_of_the_slab": ["Cu 0.00 0.00 0.00", "Cu 2.55 -0.02 -0.19", "Cu -3.78 -2.19 -0.16", "Cu -1.28 -2.21 -0.15", "Cu -2.52 -4.38 -0.16", "Cu 0.01 -4.38 -0.17", "Cu 1.29 -2.22 -0.12", "Cu 3.79 2.17 -0.15", "Cu 1.27 2.19 -0.16", "Cu -2.53 -0.01 -0.16", "Cu -1.26 2.19 -0.14", "Cu 3.79 -2.20 -0.15", "Cu 5.05 -0.01 -0.15", "Cu -5.03 -4.37 -0.14", "Cu 2.53 -4.38 -0.14", "Cu 1.26 -6.55 -0.14"]}}, "as_the_other_functionals_relaxed_it": {"rev-vdW-DF2": {"lattice_longer_by_percent": 1.3, "bond_from_its_O_to_Cu_ang": 2.18}, "vdW-DF2": {"lattice_longer_by_percent": 5.4, "bond_from_its_O_to_Cu_ang": 2.29}}, "orbital_levels_from_the_vacuum_eV": {"about": "An empty level within 1.2 eV of the vacuum is left out.", "r²SCAN+rVV10": {"free_adsorbate": {"highest_filled": -5.15, "lowest_empty": -1.45}}}, "runs_below": "They are those on the slab with its adsorbate, and any that ran out of memory. The references' had like inputs, and are left out with their warnings. The first steps were stopped after six on purpose, which the DFT code can call a failure.", "run_times": ["relaxations with a learned potential, and not DFT (83 atoms): 37 s on one shared H100.", "search for poses with the learned potential PET-MAD-S 1.6.0 and D3 (83 atoms): 1,649 s on 16 vCPUs (AMD EPYC).", "r²SCAN+rVV10 first steps from several poses in the DFT code, 3 runs (83 atoms): 432 to 1,155 s each on 8 vCPUs (AMD EPYC).", "r²SCAN+rVV10 relaxation, 4 runs (83 atoms): 504 to 1,310 s each on 8 vCPUs (AMD EPYC).", "r²SCAN+rVV10 single point (83 atoms): 729 s on 16 vCPUs (AMD EPYC).", "rev-vdW-DF2 relaxation (83 atoms): 754 s on 8 vCPUs (AMD EPYC).", "rev-vdW-DF2 single point (83 atoms): 99 s on 16 vCPUs (AMD EPYC).", "vdW-DF2 relaxation (83 atoms): 1,072 s on 8 vCPUs (AMD EPYC).", "vdW-DF2 single point (83 atoms): 134 s on 16 vCPUs (AMD EPYC)."]}